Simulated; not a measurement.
{"formula": "LaY3", "space_group": "P-6m2", "property": "optical response and colour of a metal", "method": {"name": "r²SCAN", "program": "dft", "known_error": "In our tests on 21 metals, its reflectance near 633 nm missed the measured one by 4 percentage points in the median, but by 19 to 28 in copper, TiN and AuAl₂, and in an earlier test by 38 in VN."}, "notes": ["The spectrum is that of independent particles, without local fields or spin–orbit coupling. The free electrons' damping isn't calculated, but taken as 0.1 eV. The transitions between bands are smeared by 0.1 eV, and their lifetimes, which would smooth peaks and dips, are left out.", "A reflectance is a flat surface's at normal incidence, and the colour is that of its mirror reflection in daylight. They and ε are means over polarisations. The film is free-standing and has that mean ε, and the sunlight is AM1.5G. The sphere is far smaller than the wavelength, and a value for a range is a mean over photon energy.", "The lowest plasmon is taken as the first energy at which ε₁ rises through zero with an ε₂ under 2, or under 5 if that zero is sharp. The strongest peak of energy loss can lie far higher. Over 8 eV ε₁ often grazes zero, so the plasmon can be many eV wide, and another zero could have counted. Its energy hasn't been tested against measurement.", "The remaining notes are on the crystal's structure and ground state.", "r²SCAN can give a metal moments that are too large, or that the real one lacks, and can choose the wrong order."], "caution": "Some of these results are doubtful; see the notes after them.", "structure": {"cell": {"a": 3.692, "c": 11.824}, "sites": [["La", "1a", 0, 0, 0], ["Y", "1b", 0, 0, 0.5], ["Y", "2h", "1/3", "2/3", 0.2576]], "relaxed_in": "r²SCAN", "starting_structure": "a calculated one from the Alexandria database"}, "values": {"unscreened_plasma_energy_of_free_electrons_eV": 2.62, "least_unscreened_plasma_energy_over_polarisations_eV": 2.25, "polarisation_of_plasmon_and_onset": "across c", "lowest_plasmon_eV": 11.28, "interband_onset_eV": null, "reflectance_percent": {"450 nm": 58, "550 nm": 60, "633 nm": 60, "650 nm": 59}, "permittivity_at_633_nm": {"ε1": -4.4, "ε2": 23}, "interband_ε2": {"0.5 eV": 52, "0.75 eV": 31, "1 eV": 30, "1.25 eV": 30, "1.5 eV": 29, "2 eV": 22, "3 eV": 10, "5 eV": 3.2}, "plasmonic_quality_−ε1/ε2_at_633_nm": 0.19, "colour_CIELAB": {"L*": 82, "a*": -1, "b*": 1, "C*": 1}, "sunlight_absorbed_by_an_opaque_piece_percent": 41, "daylight_through_a_10_nm_film_percent": 23, "width_of_hyperbolic_range_eV": 0.0, "absorption_of_a_small_sphere_in_water_um2_per_um3": {"400 to 700 nm": 18, "700 to 1350 nm": 4.7}, "mean_interband_ε2_from_800_to_2500_nm": 32}, "ground_state": {"method": "r²SCAN", "program": "dft", "energy_above_hull_meV_per_atom": 29, "magnetic_order": "ferrimagnetic", "kind_of_order_is_decided_in_this_method": false}, "notes_on_the_results": {"notes": ["The free electrons' plasma energy is 2.62 eV (2.8 across c and 2.3 along c). The plasmon is given for light polarised across c, where the crystal conducts best. That polarisation's ε₁ first rises through zero at 0.65 eV, but with an ε₂ of 35 that is too damped to count as a plasmon. The lowest zero that is sharp, or has little loss, is the plasmon at 11.28 eV. By axis, the lowest plasmons are: none under 8 eV (a zero at 0.65 eV is too damped) across c and 6.71 eV (a zero at 0.17 eV is too damped) along c.", "Up to 8 eV, the mean ε₂ of the transitions between bands has a local peak of 3.0 at 7.2 eV. For light polarised across c, the ε₂ of the transitions between bands is already over 1 at 0.3 eV, the lowest energy that is looked at, so no onset is given. A clear window, in which it stays under 1 just above the plasmon, is looked for only where the plasmon lies under 5 eV.", "At 633 nm, depending on the polarisation, it reflects 59% across c and 62% along c, a contrast of 3 points.", "Between 0.5 and 5 eV, a small sphere of it in water absorbs with its most prominent peak at 4.40 eV, where its cross-section for each volume is 131 μm² per μm³ and ε is −3.4 + 2.8i for the polarisation that absorbs most. The sphere's plasmon needs ε₁ near −3.5 and a small ε₂.", "From 6.72 eV to 6.93 eV, ε₁ is negative for one polarisation and positive for another, and that is the widest of several such stretches. But to count as hyperbolic it has to be larger in size than ε₂ in both, and no such range is 0.05 eV wide. Within that stretch it comes nearest at 6.80 eV, where ε is −0.30 + 2.7i across c and 0.16 + 2.2i along c.", "These are the figures of the magnetic order that is given, and can change much with that order. The plasma energy and colour can be far off if the moments are false. Its magnetic order, with its orbitals, has less symmetry than the structure, and so adds to any difference between polarisations. Domains, or warmth, would average that part out. r²SCAN misplaces the f levels of La, so the transitions from or to them are unreliable.", "The remaining notes are on the crystal's structure and ground state.", "The magnetic order is undecided, since the lowest states are too close to rank with confidence.", "In its magnetic order, a distortion shifts atoms by up to 0.02 Å, which is averaged out in the structure that is given."]}, "run_times": {"this_property": ["r²SCAN single point with independent-particle optics (4 atoms, 1,944 k-points, 89 bands, k·p interpolation between the k-points, spin-polarised): 1.9 min on 16 vCPUs (Intel Xeon)."]}}